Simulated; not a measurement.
{"formula": "CaPd2Ge2", "space_group": "I4/mmm", "property": "plasma frequency and Fermi velocity", "method": {"name": "r²SCAN", "program": "The DFT code and BoltzTraP2 26.3.1", "known_error": "In our tests on 28 metals, its plasma frequencies missed the measured ones by 13% in the median and were mostly too high, most of all in the magnets Fe and FeSn, at 1.7 and 2.6 times the measured."}, "notes": ["BoltzTraP2 interpolated the bands from 525 irreducible k-points. The sums over the Fermi surface are at 300 K, without spin–orbit coupling. The plasma frequency is Drude's, unscreened. All electrons are taken to have one mean free path λ, which isn't calculated. Correlations that make electrons heavier are left out."], "caution": "The crystal's structure or ground state is in some doubt; see the notes after the results.", "values": {"plasma_frequency_eV": 5.47, "rms_fermi_velocity_1e5_m_per_s": 6.58, "resistivity_times_mean_free_path_1e-16_ohm_m2": 11.2, "lowest_plasma_frequency_eV": 5.28, "highest_plasma_frequency_eV": 5.84, "resistivity_times_mean_free_path_along_best_axis_1e-16_ohm_m2": 11.0, "resistivity_times_mean_free_path_along_worst_axis_1e-16_ohm_m2": 11.5}, "structure": {"cell": {"a": 4.309, "c": 10.102}, "sites": [["Ca", "2a", 0, 0, 0], ["Pd", "4d", 0, 0.5, 0.25], ["Ge", "4e", 0, 0, 0.3762]], "relaxed_in": "r²SCAN", "starting_structure": "a calculated one from the Materials Project"}, "ground_state": {"method": "r²SCAN", "program": "dft", "energy_above_hull_meV_per_atom": 0, "magnetic_order": "none"}, "notes_on_the_results": {"notes": ["The plasma frequency is 5.28 eV in the ab plane and 5.84 along c, with a root mean square of 5.47.", "The resistivity times λ is 11.0 × 10⁻¹⁶ Ω m² in the ab plane and 11.5 along c, with a harmonic mean of 11.2.", "The remaining notes are on the crystal's structure and ground state.", "Learned potentials relaxed some other structures of this formula and put them higher, and DFT didn't calculate them, so one may still be lower."]}, "run_times": {"this_property": ["r²SCAN single point with band energies, 4 runs (5 atoms, 512 k-points): from 6 s (bands at 89 k-points) to 21 s (bands at 320 k-points) on 4 vCPUs, summing to 57 s.", "r²SCAN single point with band energies (5 atoms, 512 k-points, bands at 525 k-points): 9 s on 16 vCPUs (AMD EPYC).", "BoltzTraP2, band interpolation and Boltzmann transport, 3 runs (5 atoms, 4 bands): from 8 s (89 irreducible k-points) to 9 s (525 irreducible k-points) on 4 vCPUs (AMD EPYC), summing to 25 s.", "Together these used 7.9 vCPU-minutes."]}}